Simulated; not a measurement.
{"formula": "GeRuS", "space_group": "Pmn2_1", "property": "electronic permittivity and Born charges", "method": {"name": "HSE06 perturbation theory, with the ions held, on the structure from r²SCAN", "program": "dft", "known_error": "In our tests of HSE06 on 19 crystals without moments, the electronic permittivity was typically 2% from the measured one, and at worst 35% too low."}, "notes": ["The indices and the reflectance, at normal incidence, hold well below the gap and above the vibrations, and the polarisability is by Clausius and Mossotti's relation. A single permittivity is a mean over directions, and the single index and the reflectance follow from the mean electronic permittivity. The principal indices are listed lowest first, and the birefringence is their spread.", "Tensors have x along a and y in the plane of a and b, and a Born tensor is that of the atom at its site's listed position, with a row for each direction of the field.", "The structure's stability wasn't tested in HSE06."], "caution": "Some of these results are doubtful; see the notes after them.", "values": {"electronic_permittivity": 15.4, "refractive_index": 3.93, "principal_refractive_indices": [3.754, 3.962, 4.055], "birefringence": 0.302, "reflectance_below_the_gap": 0.353, "electronic_polarisability_Å3_per_formula_unit": 9.45, "electronic_permittivity_tensor": [[14.1, 0, 0], [0, 15.7, 0], [0, 0, 16.4]], "born_charges_e": [{"site": "Ge", "mean": 3.28, "tensor": [[3.1, 0, 0], [0, 3.62, -0.08], [0, 0.01, 3.12]]}, {"site": "Ru", "mean": -4.52, "tensor": [[-5.24, 0, 0], [0, -4.55, -0.02], [0, 1.04, -3.78]]}, {"site": "S", "mean": 1.24, "tensor": [[2.14, 0, 0], [0, 0.93, 0.45], [0, -0.09, 0.65]]}]}, "structure": {"cell": {"a": 2.969, "b": 5.312, "c": 6.063}, "sites": [["Ge", "2a", 0, 0.0794, 0], ["Ru", "2a", 0, 0.2752, 0.3592], ["S", "2a", 0, 0.4236, 0.7373]], "relaxed_in": "r²SCAN", "starting_structure": "a calculated one from the Alexandria database"}, "ground_state": {"method": "r²SCAN", "program": "dft", "energy_above_hull_meV_per_atom": 20, "magnetic_order": "none"}, "notes_on_the_results": {"notes": ["Where the gap without exact exchange is narrow or closed, as it is here, HSE06's electronic permittivity can be far off.", "The remaining notes are on the crystal's structure and ground state.", "The crystal lies 20 meV per atom above another structure of this formula, one from Alexandria in space group Pmn2_1 too but with its atoms arranged differently.", "At its size, the gap in r²SCAN is typically 20 to 40% too narrow, by our tests, and can be under half the real one."]}, "run_times": {"this_property": ["HSE06 single point (6 atoms, 84 k-points): 11 s on 16 vCPUs (AMD EPYC).", "HSE06 DFPT permittivity and Born charges with their ground state (6 atoms, 84 k-points, further k-points of its own for the field's response): 28 s on 16 vCPUs (AMD EPYC).", "Together these used 10 vCPU-minutes."]}}